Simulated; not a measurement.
{"fragment": "Al(CH3)3", "formula": "AlC3H9", "covered_by": "acac*, 3 in the cell, or 1.8 a nm²", "abbreviations": {"acac": "acetylacetonate, C5H7O2"}, "face": "Mo(321)", "about": "Part of a network of reactions for the thermal atomic layer deposition of Mo on itself. The slab was cut from the crystal at rev-vdW-DF2's lattice (a = 3.149 Å), and is 8.2 Å thick, with its lowest 45% of atoms held. It has narrow (110) terraces, between close-packed steps. In rev-vdW-DF2's tests of this slab with Cl, CO and an adatom, a finer k-mesh than the energies' moved an energy of adsorption by up to 0.02 eV (0.9%), a wider cell (where the site was the same) by 0.010 eV (0.5%), and more held layers by 0.007 eV (0.4%), where the percentages are of those energies' mean size.", "method": "Plane-wave PAW DFT in our DFT code. rev-vdW-DF2 made the structures and vibrations, from starts that learned potentials proposed, and r²SCAN+rVV10, optB88-vdW and RPBE are single points on those structures. optB88-vdW is close kin to rev-vdW-DF2, so their agreement shows little. RPBE has no dispersion, so it binds large fragments too weakly, to the slab and to each other. A star marks what is adsorbed. Energies are electronic, with no zero-point energy unless they say so. PET-MAD ran with D3 dispersion. The slab is Mo99, with its lowest 45 atoms held, in a cell of 1.67 nm² by 27.5 Å, with a dipole correction. Its k-mesh is 2×2 shifted for structures and 2×2 shifted for energies, which are extrapolated from a Gaussian smearing of 0.2 eV. Each energy had a search for lower electronic states. rev-vdW-DF2's also tested for a magnet, and the other methods have spin only where it found one. In a bond or a structure the slab's atoms are marked (s) and the layer's (l), and z is from the slab's highest atom under the layer alone. Atoms count as bonded within 1.22 times the sum of their covalent radii plus 0.1 Å, and hollows of different stacking aren't told apart. Wavenumbers are with the slab held still, so by the reduced mass the stretch of a bond to one of its atoms is too low, by up to about half where that atom is much the lighter. The layer is held still too, so the stretch of a heavy atom's bond to one of its light atoms can be several times too low. The layer's copies are spectators, and whatever the equation names is added to them. Every structure has that same count, which stay whole on the slab but are arranged anew, and its energy is taken against the layer alone, as its own search arranged it, which needn't be the lowest way. What is added can squeeze the spectators into the rest of a small cell, which can cost more than on a wide face at this coverage. Only a metal atom that is added, bare or in a complex, may bond to spectators, and not if one of its ligands is their like. Any other bond to one counts as another species, and so as another step. Whether such a layer would form, or last at a process's temperature, isn't tested here.", "the_layer_alone_in_rev-vdW-DF2": {"copies_by_their_bonds": {"C to 1 Mo; C to 2 Mo (×2); O to 2 Mo (×2)": 2, "O to 2 Mo (×2)": 1}}, "known_errors": ["Against 9 binding energies of H, O and small molecules on Ru, Rh and Ir, derived from measurements, the mean absolute error was 0.33 eV (29% of the mean size) in rev-vdW-DF2, 0.49 (43%) in r²SCAN+rVV10, 0.33 (29%) in optB88-vdW and 0.29 (25%) in RPBE. In rev-vdW-DF2, all of them were too strong. RPBE's error is mostly that of NH₃ and two alkanes, which it binds too weakly or not at all. In rev-vdW-DF2, 7 differences between them of over 0.2 eV (0.61 on average) were 25% off, and 100% had the right sign. So rev-vdW-DF2 missed our pass mark (0.2 eV and 25%, with differences under 50% off and 85% right in sign). Trends between faces are barely tested. No measured case had a halogen, a precursor or a large ligand, or was on Mo or a compound.", "In all 26 whole reactions that were checked against tabulated enthalpies (of metal halides, carbonyls and RuO₄), all four methods put the way from the gaseous precursor to the film too far uphill, by a mean 1.6 to 1.9 eV a molecule (47% to 57% of the mean size). Their spread doesn't show this error, and how it's shared among the steps is unknown.", "That check is of clean faces. Among spectators only two values were checked, water's binding among O on Ru and CO's barrier to burning among O on Rh (with 0.44 of a layer, against the measured 0.5), and the mean absolute error was 0.18 eV (20% of the mean size) in rev-vdW-DF2, 0.33 (37%) in r²SCAN+rVV10, 0.18 (21%) in optB88-vdW and 0.27 (30%) in RPBE. These are too few for a pass.", "A lower arrangement may exist. A fragment that is no step's reactant has seldom had such a start.", "Of 161 random states and tops on covered faces, a search twice as long from another seed found one lower by over 0.1 eV for 29 (18%), by 1.12 eV at most, and only a higher one for 25. It found one for 1 of the 2 that had none.", "In 14 random cases with no spin in the narrower cells, VASP's r²SCAN+rVV10 gave the saddles' heights over their two ends within 0.008 eV of this program's on average (1.0% of their mean size), and 0.04 eV at worst."], "search": "The learned potential PET-MAD relaxed 56 starts, and then 32 changes to the lowest. The starts brought the free molecule down onto the layer or into a hole in it, or took its poses from the clean face, so a lower form may lie behind a barrier. Some were set aside, as it broke up (14 starts); a spectator broke up (1 start). Another learned potential relaxed the lowest again. DFT relaxed 5 of the proposed structures.", "reaction": "Al(CH3)3(g) → Al(CH3)3*", "its_energy_eV": {"covered": {"rev-vdW-DF2": -2.11, "r²SCAN+rVV10": -2.47, "optB88-vdW": -2.12, "RPBE": -0.67, "range": "1.80 eV, 98% of their mean size (0.36 eV without RPBE)", "signs": "agree"}, "clean": {"rev-vdW-DF2": -2.46, "r²SCAN+rVV10": -2.84, "optB88-vdW": -2.37, "RPBE": -1.29}}, "rise_from_the_clean_face_eV": {"rev-vdW-DF2": 0.36, "r²SCAN+rVV10": 0.37, "optB88-vdW": 0.25, "RPBE": 0.62, "range": "0.37 eV, 92% of their mean size (0.12 eV without RPBE)", "signs": "agree"}, "entrance": "PET-MAD pressed the molecule through the layer onto the slab and lifted it off in several ways, and DFT relaxed only the highest point of the lowest one or two, with the height of its centre held and springs that keep its bonds from stretching far, which can raise it. A point whose layer then moved by over 0.8 Å is passed over, so the easiest way in may be lower. It lay 5.8 Å from the slab, and at -0.13 eV against the free molecule in rev-vdW-DF2. So no clear barrier over the gas was seen, but the potential may hide one further in. The layer moved by up to 0.4 Å in that relaxation, so a point further in may lie higher.", "in_rev-vdW-DF2": {"bonded": "Al to 3 Mo; C to 1 Mo (×2)", "bonded_on_the_clean_face": "Al to 4 Mo; C to 1 Mo (×2)", "bonds_to_the_slab_Å": {"Al1–Mo(s)": [2.69, 2.69, 2.97], "C6–Mo(s)": [2.35], "C10–Mo(s)": [2.33]}, "own_bonds_Å": {"Al1–C2": 1.97, "Al1–C6": 2.16, "Al1–C10": 2.19}, "bader_charge_e": -0.32, "bader_charges_e": {"Al1": 1.74, "C2": -0.69, "C6": -0.67, "C10": -0.68}, "work_function_eV": {"the_layer_alone": 3.55, "with_it": 3.53}, "wavenumbers_cm-1": "74 87 98 112 123 126 163 168 206 242 261 325 387 415 515 558 582 615 633 663 675 1164 1177 1204 1315 1349 1382 1398 1401 1405 2698 2835 2923 2925 2938 2990 3000 3001 3023", "to_the_nearest_spectators_Å": ["H13–H(l) 2.14", "H7–H(l) 2.46", "H3–C(l) 2.78"], "structure_Å": "Al1 0.00 0.00 1.80; C2 0.68 -1.03 3.34; H3 0.40 -2.09 3.25; H4 1.78 -0.99 3.40; H5 0.27 -0.64 4.28; C6 -2.10 0.20 2.23; H7 -2.46 -0.75 2.66; H8 -2.99 0.69 1.74; H9 -1.90 0.89 3.07; C10 0.47 2.10 2.23; H11 -0.08 2.99 1.85; H12 -0.09 1.83 3.15; H13 1.46 2.41 2.57; Mo(s) 0.16 -1.28 -0.87; Mo(s) -1.86 0.33 -0.11; Mo(s) 0.65 1.81 -0.08; H(l) 3.13 1.07 2.37; H(l) -2.51 -3.13 2.03; C(l) 1.99 -4.37 3.46"}, "notes": ["Some of the clean face's values are from a cell of another width."], "doubts": ["Some of these results are doubtful; see the notes after them."], "notes_on_the_results": {"doubts": ["In rev-vdW-DF2 2 of 5 starts of Al(CH3)3* didn't stay as they were. The lowest of those became Al(CH3)2* + CH3*, 0.81 eV below the given state, which may be short-lived.", "On PET-MAD 14 of 56 starts of Al(CH3)3* broke up, so it may split where it reaches the slab, as most of those starts put it in a ready hole in the layer. Its state is only the lowest that stayed whole.", "In rev-vdW-DF2 1 of 5 starts of Al(CH3)3* on the clean face didn't stay as they were. The lowest of those became Al(CH3)2* + CH3*, 0.77 eV below the given state, which may be short-lived."]}, "run_times": ["a search for a fragment's layers with the learned potential PET-MAD (225 atoms): 10,186 s on 16 vCPUs (AMD EPYC).", "anneals by molecular dynamics, and relaxations with a learned potential, and not DFT (141 atoms): 88 s on one shared H100.", "relaxations with a learned potential, and not DFT, 2 runs (141 to 154 atoms): 3 to 5 s each on one shared H100.", "rev-vdW-DF2 relaxation of a slab in our DFT code, 9 runs (141 to 154 atoms): 270 to 2,888 s each on 16 vCPUs (AMD EPYC, Intel Xeon).", "rev-vdW-DF2 single point on a slab in our DFT code, with a search for lower electronic states, 8 runs (141 to 154 atoms): 96 to 2,907 s each on 16 vCPUs (AMD EPYC, Intel Xeon).", "a search for a fragment's poses with the learned potential PET-MAD (112 atoms): 1,056 s on 16 vCPUs (AMD EPYC).", "a search for a fragment's poses among spectators with the learned potential PET-MAD (154 atoms): 1,478 s on 16 vCPUs (AMD EPYC).", "r²SCAN+rVV10 single point on a slab in our DFT code, with a search for lower electronic states, 4 runs (141 to 154 atoms): 347 to 469 s each on 16 vCPUs (AMD EPYC).", "optB88-vdW single point on a slab in our DFT code, with a search for lower electronic states, 4 runs (141 to 154 atoms): 133 to 267 s each on 16 vCPUs (AMD EPYC, Intel Xeon).", "RPBE single point on a slab in our DFT code, with a search for lower electronic states, 4 runs (141 to 154 atoms): 74 to 174 s each on 16 vCPUs (AMD EPYC, Intel Xeon).", "rev-vdW-DF2 force constants of an adsorbate by finite differences in our DFT code, 3 runs (154 atoms): 1,118 to 2,400 s each on 16 vCPUs (AMD EPYC, Intel Xeon).", "rev-vdW-DF2 relaxation with a molecule's height held in our DFT code, with the learned potential PET-MAD choosing the steps, 2 runs (154 atoms): 204 to 962 s each on 16 vCPUs (AMD EPYC, Intel Xeon)."]}